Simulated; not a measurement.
{"formula": "Mg2GeO4", "space_group": "Pnma", "property": "self-trapping of a carrier as a small polaron", "of": {"carrier": "electron"}, "method": {"name": "r²SCAN supercell at one k-point, searched from several distortions in PBEsol, with the carrier's self-interaction avoided by taking its energy from an orbital of the distorted, neutral cell and its forces from a run with a twentieth of it, and corrected for the cell's size", "program": "VASP 6.6.1, with our DFT code for the permittivities, and pydefect 0.10.1 for the correction", "known_error": "In 34 cases in oxides and halides, of which only three were free holes, it agreed with measurement on whether a carrier traps itself."}, "notes": ["A starting distortion around a single atom was calculated for Ge, and for no other element.", "The remaining notes are on the crystal's structure and ground state.", "A real form can lie above another if it is made at high pressure or temperature. DFT can also misrank two forms, as r²SCAN puts rutile above anatase, and hcp Co above bcc.", "The gap in r²SCAN is typically 20 to 30% too narrow, by our tests."], "values": {"trapping_energy_eV": 0.0}, "structure": {"cell": {"a": 10.292, "b": 6.023, "c": 4.913}, "sites": [["Mg", "4a", 0, 0, 0], ["Mg", "4c", 0.2243, 0.25, 0.4928], ["Ge", "4c", 0.4053, 0.25, 0.9356], ["O", "4c", 0.06, 0.25, 0.7292], ["O", "4c", 0.4082, 0.25, 0.2883], ["O", "8d", 0.1647, 0.521, 0.2661]], "relaxed_in": "r²SCAN", "starting_structure": "a calculated one from the Materials Project"}, "ground_state": {"method": "r²SCAN", "program": "our DFT code", "energy_above_hull_meV_per_atom": 18, "magnetic_order": "none"}, "notes_on_the_results": {"notes": ["The supercell has 112 atoms, and its images lie 11.5 Å apart. In that cell, at one mean-value k-point, away from Γ, VASP relaxed two starting distortions with PBEsol, and then with r²SCAN the lowest that stayed localised and the likeliest that didn't. In r²SCAN, at that k-point, the undistorted cell's lowest empty orbital is 60% on O, 27% on Ge and 13% on Mg, counting only what lies within spheres about the atoms, which would miss much of it if it is s-like. The electron's level is the energy of the lowest empty orbital of the distorted, neutral cell.", "A localised electron is only metastable, and costs 0.06 eV more than a free one at the conduction-band bottom. So the trapping energy is given as 0, though that cost is within this method's error. Its level lies 1.80 eV below that edge, and the distortion costs 1.86 eV.", "35% of its orbital is on one Ge, with 50% in all on three O nearby. The Ge's 4 bonds to O, of 1.75 to 1.80 Å, lengthen by between 0.10 and 0.12 Å. The Ge moves 0.24 Å relative to those neighbours.", "These energies already include pydefect's correction for the cell's small size, mostly for the ions' polarisation beyond it. It lowers the electron's energy by 0.37 eV and deepens its level by 0.73 eV, but those parts depend on the supercell, and only the totals belong to the crystal. The correction uses a high-frequency permittivity of 2.9 to 3.1 by axis, and a static permittivity of 7.4 to 7.7 by axis.", "The remaining notes are on the crystal's structure and ground state.", "The crystal lies 18 meV per atom above another structure of this formula, a measured one (COD 9010486) in space group Fd-3m."]}, "run_times": {"this_property": ["Our DFT code, r²SCAN single point (28 atoms, 36 k-points): 12 s on 4 vCPUs (AMD EPYC).", "Our DFT code, r²SCAN DFPT Γ-point phonons, permittivity and Born charges with their ground state (28 atoms, 36 k-points, further k-points of its own for the field's response): 74 s on 16 vCPUs (AMD EPYC).", "pydefect, finite-size charge corrections, 3 runs: 3 to 4 s each on 4 vCPUs (AMD EPYC), summing to 11 s."]}}